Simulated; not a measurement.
{"formula": "CoSe2", "space_group": "Pa-3", "property": "phonon-limited electrical resistivity", "method": {"name": "An attempt at harmonic phonons and their coupling to each spin's electrons by linear response in PBEsol, without spin–orbit coupling, and then at the Boltzmann equation with the spins held as they came out, whose result our own script scales to the converged plasma energies", "program": "dft"}, "notes": ["Magnons and disorder of the spins are left out. They add to the resistivity and mix the two spins' currents, the more so the nearer the ordering temperature is, which isn't calculated here.", "These numbers are for spins that are held in order, which can itself make directions differ. If the real crystal orders only below 300 K, or not at all, then at 300 K its current isn't polarised, and any disordered moments may scatter more than the phonons do.", "It's in PBEsol since we don't run r²SCAN's linear response on magnets.", "The remaining notes are on the crystal's structure and ground state.", "A real form can lie above another if it is made at high pressure or temperature. DFT can also misrank two forms, as r²SCAN puts rutile above anatase, and hcp Co above bcc.", "Without a U, r²SCAN can turn an insulating sulfide or selenide with moments into a metal, as r²SCAN did GaV₄S₈ in our tests, though most such metals had no gap in HSE06 either.", "r²SCAN can give a metal moments that are too large, or that the real one lacks, and can choose the wrong order."], "caution": "Some of these results are doubtful; see the notes after them.", "values": {"resistivity_300K_microohm_cm": null}, "structure": {"cell": {"a": 5.886}, "sites": [["Co", "4a", 0, 0, 0], ["Se", "8c", 0.381, 0.381, 0.381]], "relaxed_in": "r²SCAN", "starting_structure": "a measured one from the Crystallography Open Database"}, "ground_state": {"method": "r²SCAN", "program": "dft", "energy_above_hull_meV_per_atom": 10, "magnetic_order": "ferromagnetic"}, "notes_on_the_results": {"notes": ["No value is given. PBEsol loses or turns 78% of its moments, so the response would be of another state than the ground state's. Either state may be the real one.", "Its moments change by 100% with the smearing and k-points of the linear response, so they are too fragile for it. The run's numbers follow all the same. They may be far off.", "The DFT code relaxed the crystal again in PBEsol, starting from the ground state's magnetic order, where its volume is 7.7% smaller. The moments within its atoms' spheres are 78% below the ground state's, and its net moment is 0.28 μB per formula unit, against the ground state's 1.00. Linear response gave its harmonic phonons and their coupling to each spin's electrons, on a mesh that stands for a supercell 11 Å wide.", "With the spins held as they came out, the Boltzmann equation gives a perfect crystal 38.7 μΩ cm from phonons at 300 K. The mean free path, weighted by the current, is 3.81 nm.", "Carriers, in PBEsol: those of each spin have a plasma energy of 2.64 eV and 0.43 states per eV per atom, with λ = 0.53 and λ_tr = 0.52. λ_tr counts each collision by how much it turns the current.", "The two spins conduct alike along every direction, so the current isn't polarised.", "By Drude's formula, the resistivity is scaled from the plasma energies on the Fermi surface's mesh to the converged ones. On half as many points along each axis of that mesh, it differs by 4%. For any spin that carries much of the current, the full mesh's density of states is within 3% of the converged one. The phonons' own mesh wasn't refined.", "The remaining notes are on the crystal's structure and ground state.", "The crystal lies 10 meV per atom above another structure of this formula, one from the Materials Project in space group Pnnm.", "The Co ions lie on a symmetry axis and, by a rough count from the net moment, may have their d level partly filled, and no run started from a Jahn–Teller distortion that alternates from ion to ion. So r²SCAN could have missed a gap that needs such a distortion, or an order of the orbitals or charges."], "on_the_method": {"known_error": "It leaves out magnons and disorder of the spins, and in our tests it gave 0.24 to 0.79 times the measured resistivities of seven magnets that are ordered at 300 K, and Fe's current a polarisation of 21%, against 77% measured in a film (arXiv:2412.20531). Those runs had passed the checks that this one failed."}}, "run_times": {"this_property": ["PBEsol single point, 3 runs (12 atoms): from 8 s (54 k-points, spin-polarised) to 22 s (432 k-points, spin-polarised) on 4 vCPUs (AMD EPYC), summing to 39 s.", "PBEsol relaxation (12 atoms, 250 k-points, spin-polarised, 6 steps): 14 s on 16 vCPUs (AMD EPYC).", "PBEsol DFPT electron–phonon coupling with its ground state and Boltzmann resistivity (12 atoms, 6×6×6 k-mesh, 2×2×2 q-mesh, 14×14×14 fine k- and q-mesh, spin-polarised): 48 min on 60 vCPUs (Intel Xeon).", "Together these used 48 vCPU-hours."]}}